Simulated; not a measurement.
{"material": "amorphous Ta₀.₉Al₀.₁O₂.₄ on Si", "family": "amorphous insulators on silicon, germanium and other cubic channels", "design": {"channel": "Si", "host": "Ta", "guest": "Al", "share": 0.1, "nitrogen": 0}, "what": "one periodic stack of amorphous Ta₀.₉Al₀.₁O₂.₄ and Si(001), with two interfaces", "formula": "Al3Ta29O93Si88", "method": "A stack is periodic, with two abrupt interfaces on Si(001), and has no native oxide, interlayer, hydrogen or fixed charge. The insulator has just enough extra anions to take the electrons of the faces' cut bonds. The insulator was melted and quenched between the faces by the learned potential PET-MAD, with every mass set to 25 u, under restraints that keep the channel whole, its back bonds free of anions, the anions apart and the film unpolarised. Then r²SCAN relaxed it for up to about eight steps at one k-point, with the channel's inner planes held, and lined up the two sides by the potentials at their atoms. The insulator's edges are medians over 6 cells of the glass alone, which PET-MAD quenched and r²SCAN relaxed. They are from PBE0 with 1/ε∞ of exact exchange, in one snapshot of PET-MAD's zero-point and 300 K vibrations. The channel's edges are HSE06's at r²SCAN's lattice, with the valence edge raised as spin–orbit coupling raises r²SCAN's. The code is our DFT code, but for the channel's lattice and spin–orbit shift and the glass's ε∞, which are VASP's.", "check_against_measurements": {"summary": "This method failed its check, against internal photoemission from one group on 12 channels and photoemission from seven groups on silicon. Between channels, a change in the insulator's conduction edge over the channel's valence edge was 0.68 eV off (root mean square), where 0.5 was allowed and predicting no change gives 0.70. A change of insulator was 0.69 eV off for electrons, against 0.64, and 0.87 for holes, against 0.92. Without silica, both were about twice as far off as predicting no change. Against internal photoemission, the conduction edges of insulators other than silica lay 0.5 eV too low on silicon, on average, and 0.5 eV too high on germanium. Barriers for holes were 0.7 eV too high on average, and Al₂O₃'s and HfO₂'s on silicon 0.9 to 2.3 eV too high. Nine of the alloy channels weren't compared, SiGe among them. The channel's gap, which the barrier for electrons subtracts, is unchecked, as are the density, the permittivity and the bonds.", "properties": {}}, "caveats": ["The potential feels no long-range field, and it sets where the ions near the interface end up, and so the interface's dipole. Melting eight pairs again in r²SCAN moved their mean barriers by up to 0.7 eV, and the standard errors leave that out.", "A stack has a gap if r²SCAN gives it over 0.3 eV at its one k-point. The others are averaged in, and the mean is unsound if they are the majority.", "By our own rule, a cell is partly crystallised if its cations' strongest Bragg peak is over half a perfect crystal's. Glassy ones have 0.15 to 0.4 of it, and some lie between.", "The hybrid's gaps of these glasses can miss those of real films by about 2 eV either way. Silica's is 9.9 eV against a measured 8.9 (Afanas'ev and Stesmans, 2000)."], "against_photoemission": "This very pair wasn't compared. In the check's Ta₂O₅ on Si, the barrier for holes is 0.53 eV above one group's measured value. This design may miss by another amount.", "this_stack": {"electron_barrier_ev": 0.894, "hole_barrier_ev": 3.737, "r2scan_gap_at_one_k_point_ev": 0.986}, "mean_of_all_stacks": {"electron_barrier_ev": 0.734, "hole_barrier_ev": 3.897, "percent_with_a_gap": 90.0}, "partly_crystallised": false, "strongest_bragg_peak_of_the_cations": 0.274, "mean_atom_of_the_channel_faces": {"bonds_to_insulator_anions": 2.0, "bonds_to_insulator_cations": 0.062, "bonds_along_the_face": 0.0, "share_with_under_four_bonds": 0.0}, "largest_force_left_ev_angstrom": 0.391, "quench_ps": 13.8, "structure_from_learned_potential": {"lattice_angstrom": [[10.88, 0.0, 0.0], [0.0, 10.88, 0.0], [0.0, 0.0, 32.45]], "sites_fractional": [["Si", 0.0184, 0.0182, 0.4205], ["Si", 0.2197, 0.2269, 0.4192], ["Si", 0.9495, 0.4557, 0.4232], ["Si", 0.2293, 0.7375, 0.4148], ["Si", 0.5452, 0.0511, 0.425], ["Si", 0.7495, 0.2531, 0.41], ["Si", 0.512, 0.5256, 0.4195], ["Si", 0.7272, 0.719, 0.4184], ["Si", 0.1119, 0.3729, 0.3799], ["Si", 0.3802, 0.1285, 0.3814], ["Si", 0.1236, 0.8824, 0.3762], ["Si", 0.3752, 0.6294, 0.3761], ["Si", 0.6159, 0.3819, 0.3755], ["Si", 0.8789, 0.1204, 0.3753], ["Si", 0.6269, 0.882, 0.3828], ["Si", 0.8695, 0.6122, 0.3779], ["Si", 0.0002, 0.2488, 0.3344], ["Si", 0.2557, 0.0033, 0.3363], ["Si", 0.9968, 0.7474, 0.3369], ["Si", 0.2461, 0.4973, 0.3372], ["Si", 0.4956, 0.2506, 0.3354], ["Si", 0.7493, 0.996, 0.336], ["Si", 0.5023, 0.7577, 0.3368], ["Si", 0.7464, 0.4985, 0.3337], ["Si", 0.125, 0.125, 0.2934], ["Si", 0.375, 0.375, 0.2934], ["Si", 0.125, 0.625, 0.2934], ["Si", 0.375, 0.875, 0.2934], ["Si", 0.625, 0.125, 0.2934], ["Si", 0.875, 0.375, 0.2934], ["Si", 0.625, 0.625, 0.2934], ["Si", 0.875, 0.875, 0.2934], ["Si", 0.0, 0.0, 0.2515], ["Si", 0.25, 0.25, 0.2515], ["Si", 0.0, 0.5, 0.2515], ["Si", 0.25, 0.75, 0.2515], ["Si", 0.5, 0.0, 0.2515], ["Si", 0.75, 0.25, 0.2515], ["Si", 0.5, 0.5, 0.2515], ["Si", 0.75, 0.75, 0.2515], ["Si", 0.125, 0.375, 0.2095], ["Si", 0.375, 0.125, 0.2095], ["Si", 0.125, 0.875, 0.2095], ["Si", 0.375, 0.625, 0.2095], ["Si", 0.625, 0.375, 0.2095], ["Si", 0.875, 0.125, 0.2095], ["Si", 0.625, 0.875, 0.2095], ["Si", 0.875, 0.625, 0.2095], ["Si", 0.0, 0.25, 0.1676], ["Si", 0.25, 0.0, 0.1676], ["Si", 0.0, 0.75, 0.1676], ["Si", 0.25, 0.5, 0.1676], ["Si", 0.5, 0.25, 0.1676], ["Si", 0.75, 0.0, 0.1676], ["Si", 0.5, 0.75, 0.1676], ["Si", 0.75, 0.5, 0.1676], ["Si", 0.125, 0.125, 0.1257], ["Si", 0.375, 0.375, 0.1257], ["Si", 0.125, 0.625, 0.1257], ["Si", 0.375, 0.875, 0.1257], ["Si", 0.625, 0.125, 0.1257], ["Si", 0.875, 0.375, 0.1257], ["Si", 0.625, 0.625, 0.1257], ["Si", 0.875, 0.875, 0.1257], ["Si", 0.9955, 0.0045, 0.0838], ["Si", 0.245, 0.2585, 0.0822], ["Si", 0.997, 0.506, 0.0822], ["Si", 0.2497, 0.7499, 0.0829], ["Si", 0.4912, 0.0089, 0.0845], ["Si", 0.7531, 0.2463, 0.0863], ["Si", 0.4927, 0.5067, 0.0827], ["Si", 0.7432, 0.7562, 0.0835], ["Si", 0.1244, 0.3844, 0.0382], ["Si", 0.3725, 0.1386, 0.0406], ["Si", 0.1227, 0.8822, 0.0438], ["Si", 0.3684, 0.6278, 0.0363], ["Si", 0.6275, 0.3748, 0.049], ["Si", 0.8702, 0.1253, 0.0408], ["Si", 0.612, 0.8817, 0.0437], ["Si", 0.8704, 0.6399, 0.0409], ["Si", 0.9748, 0.2741, 0.0007], ["Si", 0.2612, 0.992, 0.0029], ["Si", 0.0106, 0.7546, 0.9993], ["Si", 0.2125, 0.5383, 0.9922], ["Si", 0.5262, 0.2463, 0.0025], ["Si", 0.7138, 0.0232, 0.0021], ["Si", 0.4688, 0.7865, 0.9987], ["Si", 0.7651, 0.4813, 0.0077], ["Ta", 0.7015, 0.9263, 0.5643], ["O", 0.4391, 0.8139, 0.7232], ["O", 0.5203, 0.7574, 0.9522], ["O", 0.0786, 0.9982, 0.6338], ["O", 0.4419, 0.4783, 0.4608], ["O", 0.5354, 0.0397, 0.7554], ["O", 0.391, 0.1332, 0.8198], ["O", 0.8886, 0.0636, 0.9046], ["O", 0.1944, 0.0487, 0.9616], ["O", 0.5522, 0.7016, 0.8593], ["O", 0.6853, 0.5075, 0.9663], ["Ta", 0.5135, 0.1263, 0.5218], ["O", 0.4037, 0.524, 0.7863], ["O", 0.0563, 0.2143, 0.7815], ["Ta", 0.9299, 0.2548, 0.9003], ["O", 0.9334, 0.0052, 0.8098], ["Ta", 0.4181, 0.1713, 0.7603], ["O", 0.1224, 0.1207, 0.4338], ["Ta", 0.8733, 0.8549, 0.5016], ["O", 0.1894, 0.9988, 0.8644], ["O", 0.2855, 0.3242, 0.552], ["O", 0.1975, 0.9809, 0.7896], ["O", 0.6718, 0.8974, 0.708], ["Al", 0.1784, 0.4354, 0.9018], ["O", 0.0021, 0.7009, 0.6947], ["Ta", 0.0184, 0.3416, 0.655], ["O", 0.2749, 0.2849, 0.7557], ["O", 0.7733, 0.7781, 0.5477], ["O", 0.9433, 0.3472, 0.7149], ["O", 0.2281, 0.498, 0.8538], ["Ta", 0.2137, 0.1233, 0.9094], ["O", 0.6033, 0.6716, 0.7599], ["Ta", 0.2958, 0.8848, 0.8294], ["O", 0.4468, 0.8751, 0.804], ["O", 0.7844, 0.2385, 0.7593], ["Ta", 0.0606, 0.6462, 0.6454], ["O", 0.3789, 0.0992, 0.5529], ["O", 0.7456, 0.9631, 0.6208], ["O", 0.1051, 0.1918, 0.6937], ["Ta", 0.1173, 0.3376, 0.7413], ["O", 0.9636, 0.9541, 0.4615], ["O", 0.2275, 0.65, 0.6528], ["O", 0.1593, 0.9055, 0.7054], ["Ta", 0.1163, 0.6322, 0.481], ["O", 0.9998, 0.7844, 0.7737], ["O", 0.6822, 0.4334, 0.7139], ["Ta", 0.2472, 0.5663, 0.8022], ["O", 0.404, 0.6355, 0.5645], ["O", 0.9391, 0.8431, 0.8671], ["O", 0.0066, 0.2219, 0.9547], ["Ta", 0.6374, 0.3895, 0.9241], ["O", 0.5223, 0.3021, 0.758], ["Al", 0.7059, 0.6496, 0.8647], ["O", 0.6176, 0.1324, 0.9888], ["O", 0.8452, 0.3481, 0.4344], ["Ta", 0.8621, 0.8993, 0.917], ["O", 0.6816, 0.5054, 0.8854], ["O", 0.6382, 0.1044, 0.5591], ["O", 0.6597, 0.4497, 0.8008], ["Ta", 0.8785, 0.8212, 0.8114], ["O", 0.2448, 0.7534, 0.4651], ["O", 0.1163, 0.6343, 0.4204], ["O", 0.7281, 0.7831, 0.9002], ["O", 0.8474, 0.3039, 0.6476], ["Ta", 0.0774, 0.9203, 0.5842], ["O", 0.0185, 0.7394, 0.511], ["Ta", 0.575, 0.8683, 0.7583], ["O", 0.3623, 0.8895, 0.9883], ["O", 0.9943, 0.4953, 0.6279], ["O", 0.1191, 0.4797, 0.7756], ["O", 0.7501, 0.9475, 0.9614], ["Ta", 0.7215, 0.289, 0.8081], ["O", 0.2312, 0.6795, 0.7387], ["Ta", 0.1999, 0.0557, 0.68], ["O", 0.6531, 0.1571, 0.4341], ["O", 0.017, 0.4023, 0.8999], ["O", 0.8465, 0.2886, 0.8469], ["O", 0.1059, 0.2667, 0.6116], ["O", 0.3698, 0.8534, 0.8834], ["O", 0.5062, 0.3309, 0.9617], ["O", 0.7999, 0.7575, 0.4598], ["O", 0.4504, 0.5524, 0.7057], ["Ta", 0.3974, 0.7811, 0.5866], ["O", 0.2251, 0.7323, 0.8212], ["Al", 0.0979, 0.7768, 0.7313], ["O", 0.5869, 0.9876, 0.8852], ["O", 0.8153, 0.6682, 0.827], ["Ta", 0.7723, 0.2901, 0.7013], ["O", 0.0696, 0.1787, 0.8692], ["O", 0.4942, 0.0302, 0.472], ["O", 0.9323, 0.9441, 0.5539], ["Ta", 0.2345, 0.1805, 0.5821], ["O", 0.5462, 0.2908, 0.8818], ["O", 0.3806, 0.0981, 0.9043], ["O", 0.266, 0.2892, 0.4634], ["O", 0.3361, 0.0963, 0.7131], ["O", 0.8586, 0.0961, 0.6955], ["Ta", 0.5347, 0.8228, 0.8981], ["Ta", 0.7236, 0.0271, 0.6747], ["O", 0.8759, 0.3865, 0.9951], ["O", 0.1082, 0.6463, 0.9889], ["Ta", 0.5632, 0.5098, 0.7537], ["Ta", 0.3422, 0.3919, 0.5008], ["O", 0.2936, 0.1056, 0.6311], ["O", 0.7413, 0.9703, 0.507], ["O", 0.2389, 0.8479, 0.5751], ["O", 0.494, 0.2918, 0.5102], ["O", 0.4245, 0.7661, 0.6436], ["O", 0.7223, 0.8756, 0.7917], ["O", 0.1376, 0.0716, 0.5545], ["O", 0.769, 0.2856, 0.9264], ["O", 0.1426, 0.4234, 0.6893], ["O", 0.239, 0.2881, 0.9114], ["O", 0.995, 0.5062, 0.4683], ["Ta", 0.359, 0.6895, 0.6948], ["Ta", 0.0772, 0.0824, 0.8168], ["O", 0.5361, 0.8744, 0.5656], ["O", 0.6401, 0.1773, 0.6807], ["O", 0.0221, 0.7597, 0.6054], ["O", 0.2396, 0.5072, 0.9451], ["O", 0.9686, 0.8238, 0.9564], ["Ta", 0.5089, 0.1329, 0.8641], ["O", 0.6377, 0.1472, 0.8236], ["O", 0.2275, 0.525, 0.5072], ["O", 0.6179, 0.6243, 0.4327]]}, "structure_after_r2scan": {"lattice_angstrom": [[10.88, 0.0, 0.0], [0.0, 10.88, 0.0], [0.0, 0.0, 32.45]], "sites_fractional": [["Si", 0.0246, 0.0287, 0.422], ["Si", 0.23, 0.2363, 0.424], ["Si", 0.9509, 0.4612, 0.423], ["Si", 0.2322, 0.7347, 0.415], ["Si", 0.5499, 0.0542, 0.4223], ["Si", 0.7534, 0.2575, 0.4099], ["Si", 0.5185, 0.5294, 0.4205], ["Si", 0.7341, 0.7233, 0.4197], ["Si", 0.1172, 0.3754, 0.3824], ["Si", 0.382, 0.1347, 0.382], ["Si", 0.1266, 0.8854, 0.3785], ["Si", 0.3796, 0.6301, 0.3766], ["Si", 0.6186, 0.3852, 0.3759], ["Si", 0.8838, 0.1247, 0.3757], ["Si", 0.6331, 0.8846, 0.3829], ["Si", 0.872, 0.6165, 0.378], ["Si", 0.0054, 0.253, 0.335], ["Si", 0.2572, 0.0056, 0.3369], ["Si", 0.0, 0.7506, 0.3373], ["Si", 0.2478, 0.4986, 0.3375], ["Si", 0.4981, 0.2538, 0.3354], ["Si", 0.7539, 0.9991, 0.3358], ["Si", 0.5056, 0.7592, 0.3368], ["Si", 0.7486, 0.5015, 0.3338], ["Si", 0.125, 0.125, 0.2934], ["Si", 0.375, 0.375, 0.2934], ["Si", 0.125, 0.625, 0.2934], ["Si", 0.375, 0.875, 0.2934], ["Si", 0.625, 0.125, 0.2934], ["Si", 0.875, 0.375, 0.2934], ["Si", 0.625, 0.625, 0.2934], ["Si", 0.875, 0.875, 0.2934], ["Si", 0.0, 0.0, 0.2515], ["Si", 0.25, 0.25, 0.2515], ["Si", 0.0, 0.5, 0.2515], ["Si", 0.25, 0.75, 0.2515], ["Si", 0.5, 0.0, 0.2515], ["Si", 0.75, 0.25, 0.2515], ["Si", 0.5, 0.5, 0.2515], ["Si", 0.75, 0.75, 0.2515], ["Si", 0.125, 0.375, 0.2095], ["Si", 0.375, 0.125, 0.2095], ["Si", 0.125, 0.875, 0.2095], ["Si", 0.375, 0.625, 0.2095], ["Si", 0.625, 0.375, 0.2095], ["Si", 0.875, 0.125, 0.2095], ["Si", 0.625, 0.875, 0.2095], ["Si", 0.875, 0.625, 0.2095], ["Si", 0.0, 0.25, 0.1676], ["Si", 0.25, 0.0, 0.1676], ["Si", 0.0, 0.75, 0.1676], ["Si", 0.25, 0.5, 0.1676], ["Si", 0.5, 0.25, 0.1676], ["Si", 0.75, 0.0, 0.1676], ["Si", 0.5, 0.75, 0.1676], ["Si", 0.75, 0.5, 0.1676], ["Si", 0.125, 0.125, 0.1257], ["Si", 0.375, 0.375, 0.1257], ["Si", 0.125, 0.625, 0.1257], ["Si", 0.375, 0.875, 0.1257], ["Si", 0.625, 0.125, 0.1257], ["Si", 0.875, 0.375, 0.1257], ["Si", 0.625, 0.625, 0.1257], ["Si", 0.875, 0.875, 0.1257], ["Si", 0.9991, 0.0001, 0.0835], ["Si", 0.2502, 0.2532, 0.0824], ["Si", 0.9985, 0.5024, 0.0823], ["Si", 0.2522, 0.7471, 0.0826], ["Si", 0.495, 0.0042, 0.0838], ["Si", 0.7531, 0.244, 0.0851], ["Si", 0.4971, 0.5006, 0.0821], ["Si", 0.7479, 0.7502, 0.0835], ["Si", 0.1272, 0.3774, 0.0397], ["Si", 0.3752, 0.1322, 0.0388], ["Si", 0.1255, 0.8773, 0.0421], ["Si", 0.3697, 0.6184, 0.0363], ["Si", 0.6265, 0.3678, 0.045], ["Si", 0.8708, 0.117, 0.0405], ["Si", 0.6151, 0.8712, 0.0437], ["Si", 0.8698, 0.6303, 0.0392], ["Si", 0.9803, 0.2653, 0.0032], ["Si", 0.2691, 0.9823, 0.001], ["Si", 0.019, 0.7386, 0.0002], ["Si", 0.2169, 0.5226, 0.9929], ["Si", 0.5321, 0.2293, 0.9989], ["Si", 0.7199, 0.0063, 0.0017], ["Si", 0.4721, 0.774, 0.9995], ["Si", 0.7696, 0.4685, 0.0041], ["Ta", 0.683, 0.9081, 0.5692], ["O", 0.4687, 0.7536, 0.7088], ["O", 0.5204, 0.7381, 0.9522], ["O", 0.1295, 0.9294, 0.6241], ["O", 0.4523, 0.4831, 0.4626], ["O", 0.5813, 0.9847, 0.7347], ["O", 0.429, 0.0538, 0.8098], ["O", 0.9138, 0.0359, 0.9086], ["O", 0.2199, 0.033, 0.9554], ["O", 0.57, 0.6598, 0.8618], ["O", 0.6992, 0.478, 0.9592], ["Ta", 0.541, 0.1247, 0.5172], ["O", 0.4214, 0.4804, 0.7851], ["O", 0.0757, 0.1776, 0.7823], ["Ta", 0.9569, 0.2224, 0.9027], ["O", 0.9529, 0.9643, 0.8068], ["Ta", 0.4458, 0.1088, 0.7505], ["O", 0.1291, 0.129, 0.4369], ["Ta", 0.8747, 0.8687, 0.5031], ["O", 0.2279, 0.9735, 0.858], ["O", 0.2969, 0.3042, 0.5519], ["O", 0.2115, 0.9452, 0.7841], ["O", 0.7109, 0.8181, 0.7028], ["Al", 0.1978, 0.4114, 0.901], ["O", 0.0082, 0.6713, 0.6939], ["Ta", 0.0456, 0.2927, 0.6523], ["O", 0.2945, 0.2073, 0.7518], ["O", 0.7858, 0.7834, 0.5517], ["O", 0.9773, 0.2963, 0.7139], ["O", 0.2467, 0.4762, 0.853], ["Ta", 0.2505, 0.0986, 0.9032], ["O", 0.6226, 0.6139, 0.7539], ["Ta", 0.3336, 0.8646, 0.8189], ["O", 0.4697, 0.8272, 0.7865], ["O", 0.8082, 0.2201, 0.7623], ["Ta", 0.0575, 0.6166, 0.6433], ["O", 0.4002, 0.0888, 0.5435], ["O", 0.7154, 0.9396, 0.6268], ["O", 0.1216, 0.1301, 0.6876], ["Ta", 0.1459, 0.2885, 0.7394], ["O", 0.9606, 0.9698, 0.4634], ["O", 0.2224, 0.6113, 0.652], ["O", 0.1794, 0.8603, 0.7018], ["Ta", 0.1177, 0.6321, 0.4821], ["O", 0.026, 0.7392, 0.7749], ["O", 0.7051, 0.3907, 0.7124], ["Ta", 0.271, 0.5356, 0.8003], ["O", 0.4226, 0.55, 0.5473], ["O", 0.9388, 0.8176, 0.8667], ["O", 0.0211, 0.2087, 0.9584], ["Ta", 0.6591, 0.3503, 0.9205], ["O", 0.5274, 0.2548, 0.7492], ["Al", 0.7253, 0.608, 0.8654], ["O", 0.6231, 0.1136, 0.9872], ["O", 0.8474, 0.3525, 0.4347], ["Ta", 0.8697, 0.8752, 0.9181], ["O", 0.7014, 0.4567, 0.8786], ["O", 0.6346, 0.0834, 0.5639], ["O", 0.6619, 0.3946, 0.798], ["Ta", 0.8981, 0.7819, 0.8101], ["O", 0.2512, 0.7469, 0.4655], ["O", 0.1197, 0.6325, 0.4212], ["O", 0.7452, 0.7343, 0.9037], ["O", 0.8743, 0.2523, 0.6485], ["Ta", 0.0981, 0.868, 0.5715], ["O", 0.0352, 0.7565, 0.5144], ["Ta", 0.6083, 0.7921, 0.7486], ["O", 0.3708, 0.8796, 0.9874], ["O", 0.0116, 0.4537, 0.6318], ["O", 0.1561, 0.4309, 0.7727], ["O", 0.7531, 0.924, 0.9611], ["Ta", 0.7379, 0.2435, 0.813], ["O", 0.2498, 0.6374, 0.7359], ["Ta", 0.2212, 0.0031, 0.6716], ["O", 0.6579, 0.1609, 0.435], ["O", 0.0398, 0.3713, 0.8972], ["O", 0.8685, 0.2416, 0.8492], ["O", 0.1153, 0.2198, 0.6058], ["O", 0.4296, 0.8579, 0.8704], ["O", 0.5186, 0.298, 0.9535], ["O", 0.8087, 0.7631, 0.4616], ["O", 0.4573, 0.4925, 0.7029], ["Ta", 0.4106, 0.6969, 0.5753], ["O", 0.2654, 0.7071, 0.8186], ["Al", 0.1155, 0.7362, 0.7294], ["O", 0.6477, 0.9462, 0.8836], ["O", 0.8351, 0.6303, 0.8279], ["Ta", 0.7978, 0.241, 0.7019], ["O", 0.0913, 0.1377, 0.8697], ["O", 0.5028, 0.026, 0.4692], ["O", 0.9529, 0.9422, 0.554], ["Ta", 0.2554, 0.1453, 0.5754], ["O", 0.6093, 0.228, 0.8697], ["O", 0.4206, 0.0842, 0.8965], ["O", 0.2853, 0.2989, 0.4661], ["O", 0.3663, 0.0366, 0.7038], ["O", 0.8486, 0.051, 0.7013], ["Ta", 0.5674, 0.7872, 0.8988], ["Ta", 0.7042, 0.9877, 0.6838], ["O", 0.886, 0.3792, 0.9937], ["O", 0.1152, 0.6324, 0.9867], ["Ta", 0.5782, 0.446, 0.7487], ["Ta", 0.3626, 0.4047, 0.5074], ["O", 0.316, 0.0814, 0.6249], ["O", 0.7317, 0.966, 0.5106], ["O", 0.2597, 0.7684, 0.5651], ["O", 0.5125, 0.2913, 0.5121], ["O", 0.4312, 0.6725, 0.6311], ["O", 0.7417, 0.8234, 0.7871], ["O", 0.1768, 0.0174, 0.5485], ["O", 0.7938, 0.2544, 0.9281], ["O", 0.1818, 0.358, 0.6864], ["O", 0.2634, 0.2644, 0.9058], ["O", 0.9874, 0.5187, 0.4685], ["Ta", 0.3704, 0.6304, 0.6891], ["Ta", 0.0961, 0.0434, 0.8157], ["O", 0.5332, 0.8207, 0.5648], ["O", 0.6526, 0.158, 0.6818], ["O", 0.0246, 0.7212, 0.5999], ["O", 0.2469, 0.4813, 0.9464], ["O", 0.9779, 0.8049, 0.9561], ["Ta", 0.5512, 0.0677, 0.857], ["O", 0.6628, 0.0867, 0.811], ["O", 0.2183, 0.5158, 0.5066], ["O", 0.6245, 0.6289, 0.4341]]}, "definitions": "The barrier for holes is the channel's valence edge less the insulator's, and that for electrons is the insulator's conduction edge less the channel's. By our own rule, the glass's valence edge passes over one filled level for every 20 anions, which in oxides usually puts it 0.2 to 0.7 eV under the highest, and with nitrogen can put it further. Its conduction edge passes over up to as many empty levels that are spread over fewer than ten atoms.", "run_times": ["r²SCAN and HSE06 on the channel's crystal in our DFT code (8 atoms): 26 s on 16 vCPUs (Intel Xeon).", "melt, quench and vibrations of the glass with PET-MAD, 6 runs (102 atoms): 797 to 1,451 s each on 4 vCPUs (AMD EPYC, Intel Xeon).", "r²SCAN relaxation of the glass in our DFT code, 6 runs (102 atoms): 92 to 294 s each on 16 vCPUs (AMD EPYC).", "levels of the glass in our DFT code, once with HSE06 and twice with dielectric-dependent PBE0, 6 runs (102 atoms): 207 to 438 s each on 16 vCPUs (AMD EPYC, Intel Xeon).", "melt and quench of the insulator on the channel with PET-MAD, 10 runs (213 atoms): 457 to 1,401 s each on 16 vCPUs (AMD EPYC, Intel Xeon).", "r²SCAN relaxation of the stack in our DFT code, 10 runs (213 atoms): 95 to 152 s each on 16 vCPUs (AMD EPYC, Intel Xeon)."]}